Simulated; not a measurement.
{"material": "Pm-3m SrTl(100) on Pm-3n Cr₃Si(100)", "family": "joints between two conductors", "design": {"substrate": "Cr3Si", "film": "SrTl", "fit": 1}, "method": "One abrupt interface between two stoichiometric slabs in vacuum, at 0 K, with the film strained to the substrate. Indices are on the axes of each space group's standard setting. Each crystal was relaxed beforehand in r²SCAN+rVV10 in VASP. The learned potential PET-MAD ranked its faces and endings, and with D3 chose the arrangement, and but for magnetic metals and some other magnets set the film's thinning and inner displacements and each slab's far face, which DFT holds as they are. r²SCAN+rVV10 in our DFT code (PAW, 480 eV, dipole correction) relaxed up to 6 Å on each side of the interface, and the same atoms of each slab alone, for up to three pairs of endings. The values are those of the pair with the highest work of separation less the cost of its two cuts, which is the potential's less what the bare slabs gain in DFT.", "check_against_measurements": {"summary": "The works were compared with published values for 30 pairs. The 6 pairs of solid elements, whose values rest on estimated surface energies, were 0.27 J/m² off (root mean square), but the 24 of a metal on a carbide, nitride or boride, mostly measured as liquid drops and then raised by 28% (the median by which the solid metals' calculated surface energies exceed their liquids' measured surface tensions), were 1.3 J/m² too high on average, and their differences hardly beat predicting none (1.15 against 1.26 J/m²). The work functions of 41 faces, nearly all of elements, were 0.31 eV off, and 0.11 eV too low on average. Works between other compounds, and the distance, are unchecked. About a fifth of the library was added after this comparison: most of its magnets, ordered alloys and semimetals, every crystal of over 24 atoms, and those with Pr, Nd or a noble gas.", "properties": {"work of separation": {"bar": "missed, with an error in a change of 1.18 J/m², against a bar of 0.45 and 1.44 for predicting no change", "least_change_taken_as_resolved": "1.45 J/m²"}, "contact potential": {"bar": "missed, with an error in a change of 0.41 eV, against a bar of 0.30 and 0.82 for predicting no change", "least_change_taken_as_resolved": "0.45 eV"}}}, "warnings": ["Nothing tests how far the two crystals would react in time, or whether this interface could be grown. Other faces, endings or oxygen contents can give very different values."], "caution": "Some of these results are doubtful; see the notes after them.", "substrate": {"formula": "Cr3Si", "space_group": "Pm-3n", "lattice_lengths_A": [4.466, 4.466, 4.466], "face": "(100)", "cells_in_the_ending": 1, "outer_planes_before_relaxing": "Cr, Cr₂Si at 1.1 Å, Cr at 2.2 Å", "on_the_relaxed_bare_face": "each element's outermost atom lies at a depth of 0.0 Å for Cr and 0.9 Å for Si", "bare_work_function_eV": 4.04}, "film": {"formula": "SrTl", "space_group": "Pm-3m", "lattice_lengths_A": [4.033, 4.033, 4.033], "face": "(100)", "cells_in_the_ending": 1, "outer_planes_before_relaxing": "Tl, Sr at 2.0 Å", "on_the_relaxed_bare_face": "each element's outermost atom lies at a depth of 0.0 Å for Tl and 2.0 Å for Sr", "note": "The lattice lengths are the unstrained crystal's, and the bare levels the strained film's.", "bare_work_function_eV": 3.94}, "fit": "5 cells of SrTl(100) on 4 of Cr₃Si(100), with [02-1] along [010], in 79.8 Å² and 126 atoms; the film is strained by −1.0% and −1.0% in the plane and +1.0% along its normal", "values": {"work_of_separation_J_per_m2": 2.26, "shortest_distance_across_A": 2.64, "contact_potential_eV": -0.1}, "standard_errors": {"work_of_separation_J_per_m2": 0.05, "contact_potential_eV": 0.38, "shortest_distance_across_A": 0.03}, "definitions": {"work_of_separation_J_per_m2": "The energy to part the interface into two relaxed slabs, with the film still strained.", "shortest_distance_across_A": "The shortest distance between an atom of the substrate and one of the film.", "contact_potential_eV": "The film's work function less the substrate's, on the bare faces that join.", "standard_errors": "Rough allowances for tied endings, a field in a slab, charge in r²SCAN's bands or a semimetal's gap on the k-mesh. They aren't statistical, and leave out the method's own error."}, "search": ["the learned potential PET-MAD, with D3's dispersion, relaxed 32 placings of 4 pairs of endings, and has a work of separation of 2.15 J/m² for this one", "Cr₃Si ends, before relaxing and in one cell of its face, in Cr, Cr₂Si at 1.1 Å, Cr at 2.2 Å", "SrTl ends, before relaxing and in one cell of its face, in Tl, Sr at 2.0 Å"], "other_endings": ["in the same DFT with Cr₃Si ending in Cr₂Si, Cr at 1.1 Å, Cr₂Si at 2.2 Å, which ranks 0.14 J/m² behind: contact potential −0.85 eV and work of separation 2.16 J/m², with a bare work function of 4.80 eV for Cr₃Si and Tl–Cr nearest across (its joined cell's furthest atom, of Sr, moved 1.62 Å; less sure, for a rearranged joined cell and a slab that may have changed form)", "in the same DFT with Cr₃Si ending in Cr₂Si, Cr at 1.1 Å, Cr₂Si at 2.2 Å and SrTl ending in Sr, Tl at 2.0 Å, which ranks 0.33 J/m² behind: contact potential −2.03 eV and work of separation 1.97 J/m², with a bare work function of 4.80 eV for Cr₃Si, a bare work function of 2.76 eV for SrTl and Sr–Si nearest across (its joined cell's furthest atom, of Sr, moved 0.62 Å)", "another pair of endings ties with the first, in this ranking or in the potential's alone, so its values could have come first"], "bonding": "shortest distance across 2.64 Å (Tl–Cr, the film's atom first); contacts within 1.17 times their covalent radii and 0.7 Å of both atoms' shortest: Tl–Cr 23.8 per nm² at 2.64–3.27 Å, Tl–Si 2.5 per nm² at 2.73–2.80 Å", "structure": {"cell_A": [[8.932, 0.0, 0.0], [0.0, 8.932, 0.0], [0.0, 0.0, 38.4]], "symbols": "Cr Cr Si Cr Cr Cr Si Cr Cr Cr Si Cr Cr Cr Si Cr Cr Cr Si Cr Cr Cr Si Cr Cr Cr Si Cr Cr Cr Si Cr Cr Cr Si Cr Cr Cr Si Cr Cr Cr Si Cr Cr Cr Si Cr Cr Cr Si Cr Cr Cr Si Cr Cr Cr Si Cr Cr Cr Si Cr Cr Cr Si Cr Cr Cr Si Cr Cr Cr Si Cr Cr Cr Si Cr Cr Cr Si Cr Cr Cr Si Cr Cr Cr Si Cr Cr Cr Si Cr Sr Tl Sr Tl Sr Tl Sr Tl Sr Tl Sr Tl Sr Tl Sr Tl Sr Tl Sr Tl Sr Tl Sr Tl Sr Tl Sr Tl Sr Tl", "substrate_atoms": 96, "positions_from_the_learned_potential_A": [[2.23, 1.04, 7.57], [2.23, 3.42, 7.57], [8.93, 0.0, 7.34], [0.0, 2.23, 8.34], [1.09, 0.0, 9.62], [3.37, 0.0, 9.62], [2.23, 2.23, 9.66], [0.0, 2.23, 10.69], [2.23, 1.11, 11.84], [2.23, 3.36, 11.84], [8.93, 0.0, 11.84], [0.0, 2.23, 12.95], [1.12, 0.0, 14.06], [3.35, 0.0, 14.06], [2.23, 2.23, 14.06], [0.0, 2.24, 15.16], [2.24, 1.13, 16.32], [2.23, 3.34, 16.29], [0.01, 0.02, 16.27], [0.0, 2.25, 17.49], [1.17, 8.9, 18.46], [3.33, 8.91, 18.55], [2.23, 2.23, 18.61], [0.02, 2.81, 19.58], [2.23, 5.51, 7.57], [2.23, 7.88, 7.57], [8.93, 4.47, 7.34], [0.0, 6.7, 8.34], [1.09, 4.47, 9.62], [3.37, 4.47, 9.62], [2.23, 6.7, 9.66], [0.0, 6.7, 10.69], [2.23, 5.57, 11.84], [2.23, 7.83, 11.84], [8.93, 4.47, 11.84], [0.0, 6.7, 12.95], [1.12, 4.47, 14.06], [3.35, 4.47, 14.06], [2.23, 6.7, 14.06], [0.0, 6.7, 15.14], [2.24, 5.58, 16.26], [2.23, 7.81, 16.29], [8.93, 4.47, 16.28], [0.0, 6.72, 17.44], [1.13, 4.47, 18.45], [3.33, 4.45, 18.42], [2.24, 6.66, 18.5], [8.93, 6.7, 19.5], [6.7, 1.04, 7.57], [6.69, 3.42, 7.57], [4.46, 0.0, 7.34], [4.47, 2.23, 8.34], [5.56, 0.0, 9.62], [7.84, 0.0, 9.62], [6.7, 2.23, 9.66], [4.47, 2.23, 10.69], [6.7, 1.11, 11.84], [6.7, 3.36, 11.84], [4.47, 0.0, 11.84], [4.47, 2.23, 12.95], [5.58, 0.0, 14.06], [7.82, 0.0, 14.06], [6.7, 2.23, 14.06], [4.47, 2.23, 15.14], [6.7, 1.13, 16.29], [6.7, 3.35, 16.3], [4.45, 8.92, 16.28], [4.47, 2.22, 17.45], [5.64, 0.0, 18.39], [7.76, 8.91, 18.38], [6.72, 2.25, 18.59], [4.49, 2.09, 19.48], [6.7, 5.51, 7.57], [6.69, 7.88, 7.57], [4.46, 4.47, 7.34], [4.47, 6.7, 8.34], [5.56, 4.47, 9.62], [7.84, 4.47, 9.62], [6.7, 6.7, 9.66], [4.47, 6.7, 10.69], [6.7, 5.57, 11.84], [6.7, 7.83, 11.84], [4.47, 4.47, 11.84], [4.47, 6.7, 12.95], [5.58, 4.47, 14.06], [7.82, 4.47, 14.06], [6.7, 6.7, 14.06], [4.46, 6.69, 15.15], [6.69, 5.59, 16.29], [6.7, 7.81, 16.26], [4.48, 4.46, 16.28], [4.47, 6.69, 17.45], [5.55, 4.47, 18.54], [7.81, 4.5, 18.5], [6.68, 6.72, 18.51], [4.47, 6.58, 19.54], [6.3, 2.71, 31.06], [5.41, 0.04, 29.2], [6.3, 2.71, 27.05], [5.26, 0.26, 24.95], [6.49, 2.57, 22.61], [5.29, 8.78, 21.14], [8.09, 8.07, 31.06], [7.2, 5.4, 29.2], [8.09, 8.07, 27.05], [7.26, 5.12, 25.02], [8.02, 7.86, 23.37], [6.91, 5.54, 21.1], [2.73, 0.92, 31.06], [1.84, 7.18, 29.2], [2.73, 0.93, 27.05], [1.85, 7.22, 25.1], [2.65, 1.3, 22.59], [2.17, 7.39, 21.18], [4.52, 6.28, 31.06], [3.63, 3.61, 29.2], [4.52, 6.29, 27.05], [3.67, 3.54, 24.98], [4.52, 6.38, 23.32], [3.93, 4.17, 21.1], [0.95, 4.5, 31.06], [0.05, 1.82, 29.2], [0.95, 4.5, 27.05], [0.07, 1.94, 24.95], [0.91, 4.62, 22.5], [8.71, 0.53, 20.89]], "relaxed_positions_A": [[2.23, 1.04, 7.57], [2.23, 3.42, 7.57], [8.93, 0.0, 7.34], [0.0, 2.23, 8.34], [1.09, 0.0, 9.62], [3.37, 0.0, 9.62], [2.23, 2.23, 9.66], [0.0, 2.23, 10.69], [2.23, 1.11, 11.84], [2.23, 3.36, 11.84], [8.93, 0.0, 11.84], [0.0, 2.23, 12.95], [1.12, 0.0, 14.06], [3.35, 0.0, 14.06], [2.23, 2.23, 14.06], [-0.0, 2.23, 15.16], [2.24, 1.12, 16.32], [2.24, 3.33, 16.29], [0.0, 0.01, 16.3], [0.0, 2.25, 17.46], [1.17, 8.91, 18.49], [3.35, 8.91, 18.57], [2.23, 2.21, 18.65], [0.0, 2.69, 19.56], [2.23, 5.51, 7.57], [2.23, 7.88, 7.57], [8.93, 4.47, 7.34], [0.0, 6.7, 8.34], [1.09, 4.47, 9.62], [3.37, 4.47, 9.62], [2.23, 6.7, 9.66], [0.0, 6.7, 10.69], [2.23, 5.57, 11.84], [2.23, 7.83, 11.84], [8.93, 4.47, 11.84], [0.0, 6.7, 12.95], [1.12, 4.47, 14.06], [3.35, 4.47, 14.06], [2.23, 6.7, 14.06], [-0.0, 6.71, 15.16], [2.24, 5.59, 16.29], [2.23, 7.8, 16.32], [8.93, 4.47, 16.29], [-0.0, 6.74, 17.45], [1.13, 4.48, 18.45], [3.3, 4.44, 18.43], [2.25, 6.65, 18.58], [8.93, 6.67, 19.56], [6.7, 1.04, 7.57], [6.69, 3.42, 7.57], [4.46, 0.0, 7.34], [4.47, 2.23, 8.34], [5.56, 0.0, 9.62], [7.84, 0.0, 9.62], [6.7, 2.23, 9.66], [4.47, 2.23, 10.69], [6.7, 1.11, 11.84], [6.7, 3.36, 11.84], [4.47, 0.0, 11.84], [4.47, 2.23, 12.95], [5.58, 0.0, 14.06], [7.82, 0.0, 14.06], [6.7, 2.23, 14.06], [4.47, 2.23, 15.15], [6.69, 1.13, 16.3], [6.7, 3.35, 16.32], [4.45, 8.92, 16.29], [4.46, 2.21, 17.44], [5.62, 0.0, 18.42], [7.76, 8.94, 18.45], [6.7, 2.25, 18.63], [4.48, 2.06, 19.53], [6.7, 5.51, 7.57], [6.69, 7.88, 7.57], [4.46, 4.47, 7.34], [4.47, 6.7, 8.34], [5.56, 4.47, 9.62], [7.84, 4.47, 9.62], [6.7, 6.7, 9.66], [4.47, 6.7, 10.69], [6.7, 5.57, 11.84], [6.7, 7.83, 11.84], [4.47, 4.47, 11.84], [4.47, 6.7, 12.95], [5.58, 4.47, 14.06], [7.82, 4.47, 14.06], [6.7, 6.7, 14.06], [4.47, 6.69, 15.17], [6.7, 5.59, 16.32], [6.69, 7.81, 16.29], [4.48, 4.46, 16.31], [4.46, 6.68, 17.46], [5.54, 4.44, 18.62], [7.84, 4.5, 18.53], [6.68, 6.72, 18.59], [4.47, 6.61, 19.62], [6.34, 2.73, 31.1], [5.44, 0.06, 29.24], [6.34, 2.74, 27.09], [5.34, 0.27, 25.09], [6.56, 2.57, 22.65], [5.43, 8.76, 21.16], [8.12, 8.09, 31.1], [7.23, 5.42, 29.24], [8.12, 8.1, 27.09], [7.3, 5.1, 25.06], [8.02, 7.85, 23.49], [6.86, 5.57, 21.14], [2.76, 0.95, 31.1], [1.87, 7.21, 29.24], [2.76, 0.95, 27.09], [1.87, 7.22, 25.16], [2.77, 1.26, 22.78], [2.24, 7.41, 21.2], [4.55, 6.31, 31.1], [3.66, 3.63, 29.24], [4.55, 6.31, 27.09], [3.66, 3.58, 25.08], [4.55, 6.39, 23.4], [3.96, 4.18, 21.13], [0.98, 4.52, 31.1], [0.08, 1.85, 29.24], [0.98, 4.52, 27.09], [0.13, 1.96, 25.01], [0.95, 4.6, 22.48], [8.8, 0.45, 20.96]], "largest_force_eV_per_A": 0.026}, "notes_on_the_results": {"warnings": ["The joined cell has rearranged, moving an atom of Tl in SrTl by 1.4 Å, and another search could end elsewhere.", "In the joined cell, through much of the slab of SrTl, some distances between neighbours have changed by about 0.4 Å beyond any strain, so it may no longer have the structure that is named."]}, "run_times": ["structure search with the learned potential PET-MAD and D3 (126 atoms): 389 s on 16 vCPUs (AMD EPYC).", "r²SCAN+rVV10 relaxation of a slab in our DFT code, 5 runs (96 to 126 atoms): 164 to 989 s each on 16 vCPUs (AMD EPYC, Intel Xeon).", "r²SCAN+rVV10 single point of a slab in our DFT code, 5 runs (96 to 126 atoms): 104 to 593 s each on 16 vCPUs (AMD EPYC, Intel Xeon).", "r²SCAN+rVV10 relaxation of a slab in our DFT code (30 atoms): 87 s on 16 vCPUs (AMD EPYC).", "r²SCAN+rVV10 single point of a slab in our DFT code, 2 runs (30 atoms): 55 to 57 s each on 16 vCPUs (AMD EPYC).", "r²SCAN+rVV10 relaxation of a slab in our DFT code (30 atoms): 48 s on 16 vCPUs (AMD EPYC)."]}